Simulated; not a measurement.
{"formula": "RbAlCl4", "space_group": "Pnma", "property": "relaxed structure and formation energy", "method": {"name": "r²SCAN+rVV10", "program": "dft"}, "notes": ["The hull is built from a list of measured and predicted phases of these elements, in the same method. Most of those were relaxed by a learned potential and then loosely by DFT, which in a few left the potential's cell as it was.", "A label such as Cl1 counts that element's sites, in the structure's order.", "The formation energy is relative to bcc Rb, fcc Al and Cl₂ molecules.", "The gap of a halide in r²SCAN+rVV10 is typically 25 to 35% too narrow, by our tests."], "structure": {"cell": {"a": 10.961, "b": 6.966, "c": 9.16}, "sites": [["Rb", "4c", 0.1826, 0.25, 0.1771], ["Al", "4c", 0.0696, 0.25, 0.6892], ["Cl", "4c", 0.2278, 0.25, 0.5526], ["Cl", "4c", 0.4035, 0.25, 0.933], ["Cl", "8d", 0.0774, 0.002, 0.8276]], "relaxed_in": "r²SCAN+rVV10", "before_relaxation": {"source": "a calculated one from the Materials Project", "space_group": "Pnma", "cell": {"a": 11.238, "b": 7.039, "c": 9.278}, "sites": [["Rb", "4c", 0.1812, 0.25, 0.1611], ["Al", "4c", 0.0633, 0.25, 0.6917], ["Cl", "4c", 0.2028, 0.25, 0.5353], ["Cl", "4c", 0.3902, 0.25, 0.903], ["Cl", "8d", 0.0824, 0.0027, 0.8254]]}}, "values": {"formation_energy_eV_per_atom": -2.105, "energy_above_hull_meV_per_atom": 0, "cohesive_energy_eV_per_atom": 3.74, "band_gap_eV": 6.12, "gap_is_direct": true, "least_direct_gap_eV": 6.12, "density_g_per_cm3": 2.41, "volume_Å3_per_atom": 29.14, "magnetic_order": "none", "dimensions_of_bonding": 3, "is_polar": false, "nearest_neighbours_Å": {"Al–Cl": 2.14, "Rb–Cl": 3.3}, "neighbours": {"Rb": "10 Cl at 3.30 to 3.82 Å [2 more Cl at 4.30 Å]", "Al": "4 Cl at 2.14 Å [AlCl₄ tetrahedron]", "Cl1": "1 Al at 2.14 Å and 3 Rb (1 at 3.48 and 2 at 3.79 Å)", "Cl2": "1 Al at 2.14 Å and 1 Rb at 3.30 Å", "Cl3": "1 Al at 2.14 Å and 3 Rb (1 at 3.35, 1 at 3.45 and 1 at 3.82 Å)"}, "lowest_mixture_of_other_formulas": [{"formula": "Rb3AlCl6", "space_group": "Fm-3m", "share_of_atoms": 0.556, "formation_energy_eV_per_atom": -2.125, "structure_is_from": "the Materials Project"}, {"formula": "AlCl3", "space_group": "C2/m", "share_of_atoms": 0.444, "formation_energy_eV_per_atom": -1.856, "structure_is_from": "the Materials Project"}], "energy_above_that_mixture_meV_per_atom": -99}, "notes_on_the_results": {"notes": ["DFT reaches this structure both by itself and after a learned potential has taken the relaxation's first steps. No distortion of lower symmetry was looked for, except any that an order of spins or orbitals brings, so the crystal may be unstable against one.", "Another structure of this formula, one built by analogy in space group P2_1/c, is level with the crystal, and has nearly the same volume.", "No moments survive from a start with parallel spins.", "The band gap is direct, at Γ."], "on_the_method": {"known_error": "On compounds with a large volume per atom in our tests, it missed measured formation enthalpies by 0.06 eV per atom and volumes by 1.7% on average. Its competing phases and elements may have used any of our builds. Put on one zero, their energies agreed within 0.13 meV per atom in nine of ten, but about one magnetic run in fifty ended in another state."}}, "run_times": {"relaxation_and_ground_state": ["The learned potential PET-MAD, first guess at the structure, which DFT may not use (24 atoms): 11 s on 4 vCPUs (Intel Xeon).", "r²SCAN+rVV10 single point, 3 runs (24 atoms): from 19 s (60 k-points) to 38 s (18 k-points, spin-polarised) on 4 vCPUs, summing to 85 s.", "r²SCAN+rVV10 relaxation, 2 runs (24 atoms, 6 steps): 33 s (12 k-points) and 35 s (18 k-points) on 4 vCPUs (AMD EPYC).", "r²SCAN+rVV10 single point with band energies, 2 runs (24 atoms, 16 k-points): 18 s (bands at 4 k-points) and 26 s (bands at 40 k-points) on 4 vCPUs (Intel Xeon 6975P-C).", "Together these used 14 vCPU-minutes."]}}